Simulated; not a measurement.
{"formula": "AgGaGeS4", "space_group": "I-4", "property": "point defect", "of": {"defect": "Si on Ga's site"}, "method": {"name": "r²SCAN supercell at one k-point, searched from several starting structures in PBEsol, corrected for its size, and set against HSE06's band edges", "program": "VASP 6.6.1, with our DFT code for the band edges and the permittivity, and pydefect 0.10.1 for the correction"}, "notes": ["Charges from +1 to −3 were calculated, in a supercell of 56 atoms whose images lie 11.5 Å apart. There, at one mean-value k-point, away from Γ, VASP relaxed 17 defect structures with PBEsol, and then, with r²SCAN, the best at each charge that the defect held. A relaxation stops, often at its first step in the second functional, once it is predicted to gain under 4 meV more in the first or 8 meV in the second, and that gain is counted. One that runs out of steps may have up to 50 meV left. The size correction (after Kumagai and Oba) uses a static permittivity of 8.4 to 8.8 by axis.", "The remaining notes are on the crystal's structure and ground state.", "r²SCAN puts Cu's and Ag's filled d levels too high, so such a compound's gap is typically 0.6 to 1.1 eV too narrow, and can close."], "caution": "Some of these results are doubtful; see the notes after them.", "structure": {"cell": {"a": 5.737, "c": 9.675}, "sites": [["Ag", "2a", 0, 0, 0], ["Ga", "2b", 0, 0, 0.5], ["Ge", "2c", 0, 0.5, 0.25], ["S", "8g", 0.2187, 0.2435, 0.3646]], "relaxed_in": "r²SCAN", "starting_structure": "a calculated one from the Alexandria database"}, "values": {"host_band_gap_eV": 3.07, "stable_charges": null, "transition_levels": [{"charges": "+1/0", "above_valence_band_eV": null, "below_conduction_band_eV": null}, {"charges": "0/-1", "above_valence_band_eV": null, "below_conduction_band_eV": null}], "formation_energy_with_fermi_level_at_valence_band_top_eV": {"+1": -1.06, "0": null, "-1": 3.44}, "formation_energy_with_fermi_level_in_mid_gap_eV": null, "growth_for_these_energies": {"favours_the_defect": "most", "chemical_potentials_from_elements_at_0_K_eV": {"Si": -1.14, "Ga": -1.4}, "in_equilibrium_with": ["elemental Ag", "solid GeS₂ from the Materials Project", "solid SiS₂ from the Materials Project"]}, "unpaired_electrons": {"+1": 0, "0": 1, "-1": 0}}, "ground_state": {"method": "r²SCAN", "program": "our DFT code", "energy_above_hull_meV_per_atom": 0, "magnetic_order": "none"}, "notes_on_the_results": {"notes": ["Aligned by the mean electrostatic potential, HSE06's valence-band top lies 0.52 eV below r²SCAN's, and its conduction-band bottom 0.22 eV above r²SCAN's, whose gap is 2.33 eV with the supercell's settings. Unless it is said below, a deep level stays put while those edges move, so its depth changes by that edge's shift.", "The charges' crossing (+1/−1) lies 2.25 eV above the valence-band top.", "At a charge of +1, it has 4 S at 2.15 Å, where Ga had 4 S at 2.29 Å. At a charge of −1, it has 4 S at 2.04 to 2.21 Å, where Ga had 4 S at 2.29 Å, and lies 0.3 Å off the site, and one S atom has moved 0.8 Å off its site. At a charge of −3, it has 4 S at 2.06 to 2.24 Å, where Ga had 4 S at 2.29 Å, and lies 0.4 Å off the site, and 4 S atoms have moved 0.6 to 0.8 Å off their sites. At a charge of 0 the defect has the localised electron. 30% of its orbital is on one Ge, with 53% in all on four S nearby. The Ge's 4 bonds to S, of 2.22 to 2.31 Å, lengthen by between 0.10 and 0.31 Å.", "The following capture's numbers are only for information, and aren't settled, since the energy of one of its two charges isn't. At a charge of 0 the defect can capture a hole from the valence-band top, which frees 2.12 eV. The atoms then move, by 4.4 amu^½ Å in mass-weighted distance, and give 0.89 eV to phonons, so the emission peaks at 1.23 eV. Of that relaxation, 0.11 eV is the correction for the cell's size, mostly for the ions' polarisation beyond it. The motion and its forces are only those within the cell. By the forces that set off that motion, the phonons' mean energy is 31 meV, and so the Huang–Rhys factor is 29. That makes the band 0.39 eV wide at half its height in the cold, and 0.53 eV at 300 K. The two states' parabolas cross 0.43 eV up, which is the classical barrier to capture without light. Any error in HSE06's gap passes into these energies.", "At a charge of −3 at least one starting structure didn't settle, or rearranged the whole cell, and is left out.", "At a charge of 0 the electron is loosely trapped. In our tests such ones came out up to 1.1 eV deeper than in HSE06, so that charge's energy and levels aren't settled. At a charge of −3, but for the move of the conduction-band bottom to HSE06's, electrons are bound hardly more deeply than in the perfect crystal, if at all, and may lie on the host. So that charge isn't counted. That charge may be the lowest in mid-gap, so the energy there isn't settled. Whether a charge more negative than −1 is stable isn't known, since that turns on an energy that this method can't give.", "These numbers aren't settled, and are only for information. The charges that came out stable are +1, 0, −1 and −3. With the Fermi level at the valence-band top, the formation energy came out at 1.06 eV at a charge of 0, 6.39 eV at −2 and 9.26 eV at −3. A localised carrier's energy is from an orbital of the distorted cell without it, and moves with its band edge from r²SCAN to HSE06. Counted from the valence-band top, the runs put the level (+1/0) at 2.12 eV, the level (0/−1) at 2.38 eV and the level (−1/−3) at 2.91 eV. In mid-gap the formation energy came out at 0.48 eV.", "With the Fermi level less than 1.06 eV above the valence-band top its energy is below zero, so it would form until it had pushed the Fermi level back.", "Only the nearest neighbours are listed, so longer bonds may be left out. HSE06 often makes so wide a gap too narrow, by a few tenths of an eV or, in the widest, by over 2 eV, so levels may lie further from one edge or both than is given, and one just inside the true gap may be missed. The edges' error also passes into the formation energies of charged states, and of those with a shallow or localised carrier.", "The remaining notes are on the crystal's structure and ground state.", "Learned potentials relaxed some other structures of this formula and put them higher, and DFT didn't calculate them, so one may still be lower."], "on_the_method": {"known_error": "Twenty donors' levels were 0.15 eV from measured ones on average, but the seven deeper than 0.1 eV were 0.4 off and the worst 1.4; formation energies were 0.5 eV off for Schottky and Frenkel pairs, nearly all in halides, and a like calculation of neutral oxygen vacancies was 0.8 eV off."}}, "run_times": {"this_property": ["Our DFT code, r²SCAN single point (7 atoms, 4×4×4 k-mesh): 5 s on 4 vCPUs (AMD EPYC).", "Our DFT code, HSE06 single point with band energies (7 atoms, 4×4×4 k-mesh, bands at 3 k-points): 47 s on 16 vCPUs (AMD EPYC).", "Our DFT code, r²SCAN single point with band energies (7 atoms, 5×5×5 k-mesh, bands at 4 k-points): 8 s on 4 vCPUs (AMD EPYC).", "Our DFT code, r²SCAN DFPT Γ-point phonons, permittivity and Born charges with their ground state (7 atoms, 5×5×5 k-mesh, further k-points of its own for the field's response): 24 s on 16 vCPUs (AMD EPYC).", "pydefect, finite-size charge corrections, 22 runs: 2 to 4 s each on 4 vCPUs (Intel Xeon), summing to 58 s.", "Its runs, timed or not, include those on the perfect crystal, and any on an element, but not those behind its hull of competing phases."]}}